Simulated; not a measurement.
{"formula": "Ti3TaAl2C2", "space_group": "P3m1", "property": "phonon-limited electrical resistivity", "method": {"name": "Harmonic phonons and their coupling to the electrons by linear response in r²SCAN, without spin–orbit coupling, and then the Boltzmann equation, whose result our own script scales to the converged plasma energy", "program": "dft", "known_error": "In our tests it gave 0.35 to 1.6 times the measured resistivities of 37 compounds, and typically 0.85 times."}, "notes": ["The mesh of phonons stands for a supercell 12 Å wide. The electrons' smearing of 0.4 eV, with which the phonons were calculated, can hide a weak charge-density wave. For the sums over the Fermi surface, the phonons and their coupling were interpolated onto a much denser mesh.", "The resistivity that is given without an axis is the inverse of the conductivity's mean over directions, the mean free path is a mean too, and the plasma energy a root mean square.", "The wire is a square one along the best of three directions at right angles, whose walls scatter every electron diffusely. Wires in other directions may differ: in our two tests on cubic metals, they gave up to 7% more in NiAl, and about twice as much in ReO₃.", "Spin–orbit coupling is left out, which may matter with Ta.", "In our tests on 20 superconductors, λ in r²SCAN was typically 1.5 times the value inferred from experiment."], "caution": "Some of these results are doubtful; see the notes after them.", "structure": {"cell": {"a": 3.052, "c": 13.804}, "sites": [["Ti", "1a", 0, 0, 0], ["Ti", "1a", 0, 0, 0.33], ["Ti", "1b", "1/3", "2/3", 0.4972], ["Ta", "1b", "1/3", "2/3", 0.8245], ["Al", "1a", 0, 0, 0.6605], ["Al", "1b", "1/3", "2/3", 0.1651], ["C", "1c", "2/3", "1/3", 0.4131], ["C", "1c", "2/3", "1/3", 0.9174]], "relaxed_in": "r²SCAN", "starting_structure": "a calculated one, made by putting other elements into a structure from the Materials Project or the Crystallography Open Database and relaxing it with the learned potential PET-OMat"}, "values": {"resistivity_300K_microohm_cm": 20, "resistivity_by_axis_300K_microohm_cm": {"a": 16, "c": 46}, "resistivity_rise_300K_percent_per_K": 0.43, "resistivity_77K_microohm_cm": 1.5, "resistivity_of_8nm_wire_along_best_of_three_axes_300K_microohm_cm": 30, "current_weighted_mean_free_path_300K_nm": 11, "drude_lifetime_300K_fs": 23, "electronic_thermal_conductivity_by_wiedemann_franz_300K_W_per_m_K": 36, "plasma_energy_eV": 3.3, "plasma_energy_by_axis_eV": {"a": 3.7, "c": 2.2}, "root_mean_square_fermi_speed_1e6_m_per_s": 0.42, "states_of_both_spins_at_fermi_level_per_eV_per_atom": 0.32, "electron_phonon_coupling_lambda": 0.19, "transport_electron_phonon_coupling": 0.21, "phonon_energy_below_which_half_of_the_transport_coupling_lies_meV": 32, "phonon_energy_below_which_half_of_the_resistivity_at_77K_lies_meV": 22}, "ground_state": {"method": "r²SCAN", "program": "dft", "energy_above_hull_meV_per_atom": 2, "magnetic_order": "none"}, "notes_on_the_results": {"notes": ["The density of states is averaged over much less than 0.1 eV, and a mean over that range differs from it.", "In μΩ cm, the resistivity is 1207 times the transport coupling, λ_tr, over the square of the plasma energy in eV, times 0.84 for how fully 300 K excites the phonons, and times 1.01 for the rest: the current favours the states that scatter least, and the bands change within kT of the Fermi level. The rise with temperature and the value at 77 K are by Ziman's formula, which at 77 K lay 10 to 80% above the full Boltzmann equation in our tests.", "The mean free path isn't scaled to the converged plasma energy, and its convergence with the mesh for the Fermi surface wasn't checked. With an eighth of the points on the mesh for the Fermi surface, the resistivity comes out within 1%, and the wire's differs by under 1%. The full mesh's density of states is within 3% of the converged one. The phonons' own mesh wasn't refined. At q = (0, 0, 0.5) and q = (0.5, 0, 0.5) in the reciprocal axes of the cell that is given, where a distortion would double the primitive cell, the phonons are merely interpolated, so an instability there could be missed."]}, "run_times": {"this_property": ["r²SCAN single point, 2 runs (8 atoms): 9 s (128 k-points) and 30 s (972 k-points) on 4 vCPUs (Intel Xeon).", "r²SCAN relaxation (8 atoms, 432 k-points, 4 steps): 10 s on 16 vCPUs (Intel Xeon).", "r²SCAN DFPT electron–phonon coupling with its ground state, Boltzmann resistivity and Eliashberg equations (8 atoms, 432 k-points, 16-point q-mesh, 8,192-point fine k- and q-mesh): 17 min on 60 vCPUs (AMD EPYC).", "Together these used 17 vCPU-hours."]}}